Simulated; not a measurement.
{"formula": "NiRh2", "space_group": "Cmcm", "property": "magnetic ordering temperature, exchange couplings and magnons", "method": {"name": "r²SCAN linear response, with a classical Monte Carlo", "program": "The DFT code and UppASD 6.0.2"}, "notes": ["The spins are turned slightly, with all the electrons free to relax, and the energy is mapped on E = −Σ J e·e over pairs of unit vectors, so a positive J favours parallel spins.", "The Curie–Weiss temperature is much rougher than an ordering temperature, and can have the wrong sign where couplings compete.", "A coupling's neighbours are the number of such pairs that an atom of its first site has, on average.", "An element's sites are numbered as they come in the structure.", "The remaining notes are on the crystal's structure and ground state.", "r²SCAN can give a metal moments that are too large, or that the real one lacks, and can choose the wrong order."], "caution": "Some of these results are doubtful; see the notes after them.", "values": {"curie_temperature_K": 481, "mean_field_temperature_K": 687, "curie_weiss_temperature_K": 678, "model_keeps_the_order": true, "magnon_bandwidth_meV": 774, "mean_spins_with_what_they_induce_μB": {"Ni": 0.91, "Rh1": 0.66, "Rh2": 0.68}, "chief_couplings": [{"pair": "Ni–Ni", "distance_Å": 2.6, "neighbours": 2, "J_meV": 13.7}, {"pair": "Ni–Rh1", "distance_Å": 2.6, "neighbours": 2, "J_meV": 16.3}, {"pair": "Ni–Rh1", "distance_Å": 2.63, "neighbours": 4, "J_meV": 17.8}, {"pair": "Rh1–Rh1", "distance_Å": 2.61, "neighbours": 2, "J_meV": 18.2}, {"pair": "Rh2–Rh2", "distance_Å": 2.63, "neighbours": 4, "J_meV": 13.6}, {"pair": "Rh1–Rh2", "distance_Å": 2.64, "neighbours": 2, "J_meV": 15.3}, {"pair": "Ni–Rh2", "distance_Å": 2.64, "neighbours": 2, "J_meV": 15.0}, {"pair": "Ni–Rh2", "distance_Å": 2.67, "neighbours": 2, "J_meV": 12.3}, {"pair": "Ni–Rh2", "distance_Å": 4.57, "neighbours": 4, "J_meV": 4.9}, {"pair": "Ni–Rh2", "distance_Å": 4.57, "neighbours": 8, "J_meV": 1.7}]}, "structure": {"cell": {"a": 3.712, "b": 11.225, "c": 3.718}, "sites": [["Ni", "4c", 0, 0.0807, 0.25], ["Rh", "4c", 0, 0.4186, 0.25], ["Rh", "4c", 0, 0.752, 0.25]], "relaxed_in": "r²SCAN", "starting_structure": "a calculated one from the Alexandria database"}, "ground_state": {"method": "r²SCAN", "program": "dft", "energy_above_hull_meV_per_atom": 39, "magnetic_order": "ferromagnetic"}, "notes_on_the_results": {"notes": ["In this calculation it is a metal.", "All of one atom's couplings add up to: Ni +197, Rh1 +170, Rh2 +163 meV. The model fades them out between 12 and 24 Å, and each sum is of the faded ones, though the chief couplings are given whole.", "In the model this order is stable against every small turn, so no spiral, canting or other order lies lower.", "Moments this small change their size as they turn, which the model leaves out, so the temperatures may be wrong by a factor of two or more. Couplings that oppose this order cancel 37% of those that favour it. The Monte Carlo's figure is sensitive to errors in that share.", "The magnons are from linear spin-wave theory without anisotropy, and the stiffness D of ħω = Dq² is 222 meV Å², the geometric mean of three principal values that run from 91 to 490. That is an exchange stiffness A of 5.2 pJ/m. But the long waves depend too much on distant couplings for that to be given as a value. The higher magnons would be broadened by the electrons' spin flips. The model holds these small moments at a fixed size, so its magnons may be far off.", "The response is on a k-mesh of 1,500 points, with a smearing of 0.1 eV.", "A metal's distant couplings converge slowly. In our test on 142 metals of up to 16 atoms, by the force theorem, a k-mesh 1.5 times as fine, with the couplings faded out by 36 Å, changed the mean-field temperature by a median 1%. It changed those stiffnesses and magnon speeds that we would give as values by a median 3%, and one in ten by over 14%, and it reversed the order's stability against small turns in 9 of the metals."]}, "run_times": {"this_property": ["r²SCAN single point (6 atoms, 200 k-points, spin-polarised, light settings): 10 s on 4 vCPUs (Intel Xeon).", "r²SCAN single point with exchange couplings (6 atoms, 1,500 k-points, spin-polarised): 17 min on 16 vCPUs (Intel Xeon).", "UppASD, classical Heisenberg Monte Carlo temperature scan with the model's ground state and spin waves (6 spins and 13,452 couplings per cell, supercells of some thousands of spins): 19 min on 4 vCPUs (AMD EPYC).", "Together these used 5.9 vCPU-hours."]}}